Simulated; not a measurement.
{"formula": "NiCr7O12", "space_group": "R3c", "property": "plasma frequency and Fermi velocity", "method": {"name": "r²SCAN+U (U = 2.4 eV on Ni and 1 eV on Cr)", "program": "The DFT code and BoltzTraP2 26.3.1", "known_error": "In our tests on 28 metals, its plasma frequencies missed the measured ones by 13% in the median and were mostly too high, most of all in the magnets Fe and FeSn, at 1.7 and 2.6 times the measured."}, "notes": ["BoltzTraP2 interpolated the bands from 786 irreducible k-points. The sums over the Fermi surface are at 300 K, without spin–orbit coupling, averaged over magnetic domains. The plasma frequency is Drude's, unscreened. All electrons are taken to have one mean free path λ, which isn't calculated. Correlations that make electrons heavier are left out.", "These figures depend on the U, and this method can leave a real Mott insulator metallic.", "These are the figures of the magnetic order that is given, and can change much with that order.", "The remaining notes are on the crystal's structure and ground state.", "r²SCAN+U can choose the wrong magnetic order, or give one to a crystal that really has none."], "caution": "The crystal's structure or ground state is in some doubt; see the notes after the results.", "values": {"plasma_frequency_eV": 0.46, "rms_fermi_velocity_1e5_m_per_s": 0.53, "resistivity_times_mean_free_path_1e-16_ohm_m2": 135, "lowest_plasma_frequency_eV": 0.44, "highest_plasma_frequency_eV": 0.5, "resistivity_times_mean_free_path_along_best_axis_1e-16_ohm_m2": 116, "resistivity_times_mean_free_path_along_worst_axis_1e-16_ohm_m2": 147, "spin_polarisation_of_current_percent": 32}, "structure": {"cell": {"a": 9.932, "c": 13.57}, "sites": [["Ni", "6a", 0, 0, 0.0003], ["Cr", "6a", 0, 0, 0.1974], ["Cr", "18b", 0.0003, 0.5009, 0.0039], ["Cr", "18b", 0.0012, 0.5001, 0.7004], ["O", "18b", 0.0004, 0.3471, 0.6023], ["O", "18b", 0.0142, 0.1856, 0.4342], ["O", "18b", 0.1551, -0.0015, 0.1042], ["O", "18b", 0.1681, 0.4867, 0.4352]], "relaxed_in": "r²SCAN+U (U = 2.4 eV on Ni and 1 eV on Cr)", "starting_structure": "a calculated one from the Open Quantum Materials Database"}, "ground_state": {"method": "r²SCAN+U", "program": "dft", "energy_above_hull_meV_per_atom": 23, "magnetic_order": "ferrimagnetic", "kind_of_order_is_decided_in_this_method": false}, "notes_on_the_results": {"notes": ["The plasma frequency is 0.44 eV in the ab plane and 0.50 along c, with a root mean square of 0.46.", "The resistivity times λ is 147 × 10⁻¹⁶ Ω m² in the ab plane and 116 along c, with a harmonic mean of 135.", "The mean plasma frequency is 0.37 eV for the majority spin and 0.27 eV for the minority spin, which add in squares. In these sums the two spins have 0.15 and 0.12 states per eV and atom, with root-mean-square velocities of 0.58 and 0.47 × 10⁵ m/s. With one relaxation time, the current's spin polarisation is 32%, in favour of the majority spin.", "The remaining notes are on the crystal's structure and ground state.", "The magnetic order is undecided, since the lowest states are too close to rank with confidence.", "In its magnetic order, a distortion shifts atoms by up to 0.03 Å, which is averaged out in the structure that is given.", "The ground state's Fermi level lies about 0.2 eV below a gap of about 2.4 eV, with 2 holes between them for every 40 atoms. A functional without exact exchange, or a high symmetry, can spread out a carrier that the real crystal traps.", "The crystal comes out as a metal with its U, which suits insulators: a U favours moments, and an order of charges or orbitals that would open a gap can be missed."]}, "run_times": {"this_property": ["r²SCAN+U single point with band energies, 10 runs (40 atoms, 256 k-points, spin-polarised): from 2.7 min (bands at 106 k-points) to 12 min (bands at 160 k-points) on 16 vCPUs, summing to 76 min.", "BoltzTraP2, band interpolation and Boltzmann transport, 3 runs (40 atoms, 15 bands): from 4 s (106 irreducible k-points) to 5 s (786 irreducible k-points) on 4 vCPUs (AMD EPYC), summing to 14 s.", "Together these used 20 vCPU-hours."]}}